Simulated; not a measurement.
{"formula": "Ru4Al3P", "space_group": "Pmmm", "property": "optical response and colour of a metal", "method": {"name": "r²SCAN", "program": "dft", "known_error": "In our tests on 21 metals, its reflectance near 633 nm missed the measured one by 4 percentage points in the median, but by 19 to 28 in copper, TiN and AuAl₂, and in an earlier test by 38 in VN."}, "notes": ["The spectrum is that of independent particles, without local fields or spin–orbit coupling. The free electrons' damping isn't calculated, but taken as 0.1 eV. The transitions between bands are smeared by 0.1 eV, and their lifetimes, which would smooth peaks and dips, are left out.", "A reflectance is a flat surface's at normal incidence, and the colour is that of its mirror reflection in daylight. They and ε are means over polarisations. The film is free-standing and has that mean ε, and the sunlight is AM1.5G. The sphere is far smaller than the wavelength, and a value for a range is a mean over photon energy. The dip is the lowest clear local minimum from 390 to 750 nm, and its place is only rough.", "The lowest plasmon is taken as the first energy at which ε₁ rises through zero with an ε₂ under 2, or under 5 if that zero is sharp. The strongest peak of energy loss can lie far higher."], "structure": {"cell": {"a": 2.952, "b": 4.203, "c": 8.33}, "sites": [["Ru", "1a", 0, 0, 0], ["Ru", "1c", 0, 0, 0.5], ["Ru", "2r", 0, 0.5, 0.2714], ["Al", "1f", 0.5, 0.5, 0], ["Al", "2s", 0.5, 0, 0.2433], ["P", "1h", 0.5, 0.5, 0.5]], "relaxed_in": "r²SCAN", "starting_structure": "a guess, made by putting other elements into another crystal's structure, and relaxing or resizing it with learned potentials"}, "values": {"unscreened_plasma_energy_of_free_electrons_eV": 5.83, "least_unscreened_plasma_energy_over_polarisations_eV": 5.12, "polarisation_of_plasmon_and_onset": "along a", "lowest_plasmon_eV": 1.58, "interband_onset_eV": null, "width_of_clear_window_above_plasmon_eV": 0.0, "reflectance_percent": {"450 nm": 45, "550 nm": 37, "633 nm": 31, "650 nm": 30}, "permittivity_at_633_nm": {"ε1": 6.6, "ε2": 7.4}, "dip_in_reflectance": {"wavelength_nm": 720, "reflectance_percent": 27}, "interband_ε2": {"0.5 eV": 30, "0.75 eV": 15, "1 eV": 7.5, "1.25 eV": 4.3, "1.5 eV": 4.0, "2 eV": 7.3, "3 eV": 17, "5 eV": 7.4}, "colour_CIELAB": {"L*": 67, "a*": -2, "b*": -10, "C*": 10}, "sunlight_absorbed_by_an_opaque_piece_percent": 45, "daylight_through_a_10_nm_film_percent": 39, "width_of_hyperbolic_range_eV": 0.0, "absorption_of_a_small_sphere_in_water_um2_per_um3": {"400 to 700 nm": 11, "700 to 1350 nm": 13}, "mean_interband_ε2_from_800_to_2500_nm": 10}, "ground_state": {"method": "r²SCAN", "program": "dft", "energy_above_hull_meV_per_atom": 10, "magnetic_order": "none"}, "notes_on_the_results": {"notes": ["The free electrons' plasma energy is 5.83 eV (6.3 along a, 6.0 along b and 5.1 along c). The plasmon is given for light polarised along a, where the crystal conducts best. With the transitions between bands, the lowest plasmon lies at 1.58 eV, where that polarisation's ε₁ rises through zero and ε₂, with the free electrons' part, is 4.2. With such a loss a zero counts only if its width is under a fifth of its energy, and this one's width is 0.30 eV, which depends on the assumed damping. By axis, the lowest plasmons are: 1.58 eV along a, none under 8 eV (a zero at 1.61 eV is too damped) along b and none under 8 eV (a zero at 1.65 eV is too damped) along c.", "Up to 8 eV, the mean ε₂ of the transitions between bands has a local peak of 17 at 2.9 eV. For light polarised along a, the ε₂ of the transitions between bands is already over 1 at 0.3 eV, the lowest energy that is looked at, so no onset is given. It is over 1 at the plasmon, so no clear window, in which it would stay under 1, opens there.", "Between 0.5 and 5 eV, a small sphere of it in water absorbs with its most prominent peak at 1.50 eV, where its cross-section for each volume is 31 μm² per μm³ and ε is −2.4 + 4.0i for the polarisation that absorbs most. By 5 eV that cross-section has risen further, to 55. The sphere's plasmon needs ε₁ near −3.5 and a small ε₂.", "From 4.30 eV to 5.12 eV, ε₁ is negative for one polarisation and positive for another, and that is the widest of several such stretches. But to count as hyperbolic it has to be larger in size than ε₂ in both, and no such range is 0.05 eV wide. Within that stretch it comes nearest at 4.84 eV, where ε is 1.7 + 9.3i along a, 0.28 + 7.3i along b and −0.99 + 7.7i along c."]}, "run_times": {"this_property": ["r²SCAN single point with independent-particle optics (8 atoms, 576 k-points, 288-point k-mesh for the optics, 94 bands, k·p interpolation between the k-points): 94 s on 4 vCPUs (AMD EPYC)."]}}